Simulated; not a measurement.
{"formula": "Hf3ZrO8", "space_group": "P-1", "property": "vacancy", "of": {"defect": "O vacancy", "site": ["O", "2i", 0.0536, 0.4797, 0.6207], "charge": 0}, "method": {"name": "r²SCAN supercell, relaxed in a fixed cell", "program": "dft", "known_error": "In 25 pure metals the vacancy's energy was 0.3 eV from the measured one on average and up to 1.1 eV off, and O's in twelve oxides 0.8 eV and up to 1.9; no alloy or metallic compound was checked, and of magnetic compounds only two oxides, whose O vacancies were 0.3 and 0.9 eV too high."}, "notes": ["It is in a supercell of 96 atoms that repeats every 10.6 Å.", "In the compound the chemical potential of O is at most its element's, and wherever it is lower, the vacancy costs less by as much.", "Only the neutral defect was calculated, though in a crystal with a gap a charged one may cost less.", "An element's sites are numbered in the order in which the structure lists them.", "The values leave out spin–orbit coupling.", "The remaining notes are on the crystal's structure and ground state.", "The gap in r²SCAN is typically 20 to 30% too narrow, by our tests."], "values": {"formation_energy_with_its_atom_put_in_its_element_eV": 6.68, "the_same_with_no_atom_moved_eV": 6.75, "element_as": "O₂ molecules", "change_of_net_moment_muB": 0.0}, "structure": {"cell": {"a": 5.124, "b": 5.304, "c": 10.385, "alpha": 89.94, "beta": 89.92, "gamma": 80.54}, "sites": [["Hf", "2i", 0.2232, 0.2082, 0.4791], ["Hf", "2i", 0.2236, 0.2084, 0.9794], ["Hf", "2i", 0.2244, 0.7089, 0.7712], ["Zr", "2i", 0.224, 0.7088, 0.2711], ["O", "2i", 0.0497, 0.9791, 0.1281], ["O", "2i", 0.0504, 0.4769, 0.1206], ["O", "2i", 0.0526, 0.9777, 0.6284], ["O", "2i", 0.0536, 0.4797, 0.6207], ["O", "2i", 0.4289, 0.3458, 0.8335], ["O", "2i", 0.4303, 0.342, 0.3333], ["O", "2i", 0.4306, 0.844, 0.4175], ["O", "2i", 0.4314, 0.8451, 0.9164]], "relaxed_in": "r²SCAN", "starting_structure": "an ordered model of a disordered alloy, made by putting other elements into a structure from the Materials Project or the Crystallography Open Database and relaxing it with the learned potential PET-OMat"}, "ground_state": {"method": "r²SCAN", "program": "dft", "energy_above_hull_meV_per_atom": 0, "magnetic_order": "none"}, "notes_on_the_results": {"notes": ["Of the sites that DFT relaxed, the cheapest is O4.", "Relaxing moves the nearest atoms: 3 Hf by under 0.01 Å on average; 1 Zr by 0.01 Å inwards; 1 O by 0.01 Å inwards.", "The crystal's gap in r²SCAN is 4.43 eV, and the vacancy leaves 2.0 electrons in it, about 2.5 eV above the valence band.", "A learned potential (PET-OMat) gave DFT its first guesses, and found no other low minimum by pushing the atoms around this vacancy. Also relaxed: O1, 0.01 eV higher (its largest move is O's 0.06 Å and its highest filled level lies about 2.5 eV above the valence band); O3, 0.02 eV higher (its largest move is O's 0.06 Å and its highest filled level lies about 2.5 eV above the valence band); O2, 0.04 eV higher (its largest move is O's 0.07 Å and its highest filled level lies about 2.6 eV above the valence band); O5, 0.06 eV higher; O7, 0.08 eV higher; O6, 0.08 eV higher; O8, 0.16 eV higher."]}, "run_times": {"this_property": ["The learned potential PET-OMat, relaxations of a supercell with a vacancy (95 atoms, 8 defect positions): 87 s on 16 vCPUs (Intel Xeon).", "r²SCAN relaxation in a fixed cell, 9 runs (8 k-points): from 66 s (96 atoms, 5 steps) to 3.5 min (95 atoms, 8 steps) on 16 vCPUs (AMD EPYC), summing to 17 min.", "r²SCAN single point, 32 runs: from 12 s (24 atoms, 72 k-points) to 2.4 min (95 atoms, 8 k-points, spin-polarised) on 16 vCPUs (AMD EPYC), summing to 46 min.", "r²SCAN single point (24 atoms, 32 k-points): 18 s on 4 vCPUs (AMD EPYC).", "Together these used 17 vCPU-hours.", "Its runs, timed or not, include those on the perfect crystal, but not any shared ones behind its element's energy."]}}